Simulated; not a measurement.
{"material": "amorphous SiO₂/largely crystalline HfO₂ with an oxide layer of 75% Ca and 25% Sr", "family": "dipole layers between amorphous silica and largely crystalline hafnia", "design": {"dopant": "Sr", "codopant": "Ca", "share": 75}, "added_cations_1e14_per_cm2": {"Ca": 5.44, "Sr": 1.81}, "method": "Learned potentials made this structure. NEP89 quenched the two films, and PET-MAD relaxed them, and then, with every mass set to 25 u, melted the middle of the stack at 5000 K, held it at 3200 K for 4.5 ps, cooled it to 1400 K in 9 ps and then to 100 K, and relaxed it. r²SCAN at 500 eV (PAW, Γ point, dipole correction) then relaxed it for up to 12 steps, towards 0.12 eV/Å. Atoms tagged 0 stayed where the potentials put them, and those tagged 2 moved as one body. The undoped stacks' and crystalline oxides' values were calculated beforehand in the DFT code, with the same PAW files. A threshold shift is the vacuum step of a blank, which is the same stack with a layer of HfO₂, less this stack's.", "check_against_measurements": "This method missed its check: for six elements, differences between mean shifts were 0.32 V off, where 0.25 was allowed and predicting no change gives 0.44. That supports a large change's direction, and not its size. The other quantities are unchecked. No measured shift was compared for Ca. Measured with Sr alone, in other stacks: the most negative of five caps of unknown dose (Kirsch et al., Applied Physics Letters, 2008), whose shifts were 0.25 to 0.6 V in size (Sivasubramani et al., VLSI Symposium 2007).", "limits": "There is no silicon channel, gate metal or fixed charge, and the layer was put at the interface by hand. The potentials have no explicit long-range electrostatics. PET-MAD's energies favour large dipoles more than r²SCAN's do, so it probably exaggerates differences between layers. The slab's free faces can set its gap. The melt's height is fixed by an assumed volume for each oxide, which the added thickness mostly repeats.", "note": "This is one small glass. Its step scatters from glass to glass by 0.6 to 1.2 V, depending on the layer, so only the mean of many is a prediction. A state's shares are as the DFT code divides it among the atoms, and another division would give other shares.", "zero_of_the_shifts": "The blank only adds HfO₂ to HfO₂, which should shift nothing, yet its vacuum step lies 0.26 ± 0.05 V from that of the stack with no layer, for an unknown cause. So the zero of these shifts is unsure by about that much, and those from the blank were mostly more negative than the measured ones.", "threshold_shift_of_all_cells_V": {"mean": -0.994, "standard_error": 0.088, "cells": 128, "mean_from_the_stack_with_no_layer": -0.729}, "r2SCAN": {"vacuum_step_hafnia_less_silica_eV": -0.92, "slab_gap_eV": 4.028, "highest_filled_state_shares": {"O": 0.95, "Si": 0.02, "Hf": 0.0, "Ca": 0.01, "Sr": 0.01}, "lowest_empty_state_shares": {"O": 0.39, "Si": 0.0, "Hf": 0.61, "Ca": 0.0, "Sr": 0.0}, "threshold_shift_V": -0.625, "largest_force_left_eV_per_angstrom": 0.035, "dopants": {"Ca": {"effective_coordination_number": 5.53, "oxygen_bond_angstrom": 2.39, "share_of_its_oxygens_on_Si": 0.44, "share_of_its_oxygens_on_Hf": 0.68}, "Sr": {"effective_coordination_number": 5.38, "oxygen_bond_angstrom": 2.527, "share_of_its_oxygens_on_Si": 0.5, "share_of_its_oxygens_on_Hf": 0.58}}, "Si_O_Si_bridges": 43, "oxygens_on_one_Si": 10, "O_O_bonds": 0}, "structure_from_the_learned_potentials": {"cell_angstrom": [10.5, 10.5, 29.0], "elements": "O Si Si Si O O O Si O O O O O O O Si O O Si Si O O Si O O Si O O Si O Si O Si O Si O O O Si O O O O O Si Si O O O Si O O O O Si O O Si O O O O O Si O Si O Si Si Si O O O O O Hf O Hf O O Hf Hf Hf Hf Hf O O O Hf O O O O Hf O Hf O O O O O O O O O O O O O Hf O Hf Hf O Hf Hf O O O O Hf Hf O O O Hf O O Hf O Hf Hf Hf O O O Hf O O O O Hf O O Ca O Sr O Ca Sr O O Ca O O O Ca O Ca Ca", "tags": "1110101001101010110001001000111010000111111011110110101010000101001110101111211111112121212222212212122212221221222111112111222111222211221221211111111111111111", "positions_angstrom": [[9.719, 9.209, 13.28], [7.416, 9.868, 10.287], [2.271, 7.386, 11.799], [6.634, 8.382, 7.58], [6.518, 1.676, 13.073], [3.826, 2.789, 8.895], [7.586, 8.934, 11.609], [9.465, 2.589, 8.347], [0.504, 2.255, 7.884], [6.736, 5.029, 13.8], [1.712, 7.616, 10.274], [0.215, 10.23, 7.841], [6.441, 0.629, 10.587], [9.564, 5.928, 6.16], [9.818, 2.817, 14.777], [0.152, 10.073, 6.206], [9.33, 2.444, 9.928], [6.753, 3.272, 11.064], [8.408, 1.641, 5.911], [4.251, 2.934, 7.355], [5.741, 6.997, 7.582], [3.839, 7.687, 11.943], [5.97, 5.375, 7.502], [7.142, 5.053, 6.439], [8.419, 6.97, 13.117], [5.689, 0.572, 6.173], [8.088, 7.968, 7.036], [10.138, 7.206, 8.47], [9.872, 1.086, 10.665], [1.982, 5.817, 12.162], [6.127, 4.692, 10.51], [8.391, 1.663, 7.545], [3.687, 3.227, 10.448], [6.766, 9.087, 9.022], [2.854, 0.858, 6.218], [1.548, 0.157, 5.546], [4.211, 0.313, 5.503], [0.911, 0.832, 10.074], [0.248, 6.978, 9.919], [6.771, 5.886, 11.377], [4.519, 4.604, 10.694], [0.798, 9.468, 15.328], [2.162, 3.473, 10.9], [4.683, 4.481, 7.056], [8.924, 8.243, 12.229], [4.34, 7.887, 13.503], [5.95, 7.538, 13.418], [8.94, 10.391, 10.068], [3.076, 2.492, 6.293], [6.231, 4.465, 15.332], [0.378, 5.369, 10.146], [6.43, 4.784, 8.938], [9.773, 7.652, 11.012], [9.149, 4.119, 7.951], [6.908, 6.381, 12.939], [2.651, 0.53, 7.829], [1.529, 8.314, 12.884], [9.586, 7.378, 6.937], [9.504, 0.503, 5.512], [8.792, 3.213, 5.512], [6.974, 1.133, 5.322], [4.411, 2.094, 11.409], [6.045, 9.573, 6.667], [6.047, 1.847, 11.562], [5.433, 1.809, 7.209], [8.686, 4.574, 6.457], [1.474, 0.442, 13.302], [0.848, 9.516, 13.727], [1.139, 4.668, 11.395], [1.196, 0.878, 8.462], [5.119, 3.336, 15.064], [10.424, 8.464, 6.04], [8.374, 2.658, 19.958], [3.234, 2.076, 17.973], [1.352, 2.283, 20.0], [9.621, 4.321, 16.289], [10.123, 1.007, 21.863], [3.068, 3.573, 19.379], [4.569, 9.876, 19.126], [6.924, 5.322, 18.725], [4.967, 1.103, 18.171], [10.347, 3.564, 19.557], [10.352, 8.914, 19.495], [6.448, 8.836, 19.541], [6.623, 4.786, 23.251], [9.93, 7.962, 17.808], [4.874, 8.738, 23.616], [3.349, 4.855, 17.714], [4.874, 7.37, 22.145], [8.42, 0.326, 16.391], [3.119, 3.536, 21.666], [6.623, 6.254, 21.857], [10.126, 3.535, 21.668], [10.122, 4.784, 23.254], [3.121, 1.006, 21.86], [8.384, 1.244, 18.117], [4.87, 3.489, 23.616], [1.376, 8.735, 23.617], [9.935, 2.679, 17.68], [10.122, 6.254, 21.861], [6.555, 2.44, 17.892], [1.375, 3.488, 23.628], [1.372, 0.677, 23.678], [8.373, 0.681, 23.677], [4.76, 4.728, 19.756], [8.369, 5.933, 23.675], [6.63, 3.533, 21.668], [4.874, 0.679, 23.67], [0.88, 5.028, 16.027], [4.873, 2.12, 22.144], [6.63, 8.783, 21.662], [0.688, 2.336, 13.506], [1.372, 7.369, 22.143], [1.372, 5.931, 23.675], [8.374, 7.372, 22.143], [8.306, 6.633, 18.013], [7.623, 3.712, 15.711], [3.457, 7.516, 17.836], [9.748, 0.207, 19.037], [1.352, 7.527, 20.044], [10.123, 10.032, 23.248], [3.077, 8.583, 19.504], [1.645, 9.714, 18.783], [4.918, 7.464, 20.021], [3.125, 6.255, 21.861], [6.625, 10.035, 23.247], [10.125, 8.784, 21.661], [6.924, 0.136, 18.967], [6.494, 3.586, 19.599], [8.332, 7.854, 19.905], [1.372, 2.122, 22.152], [8.375, 2.124, 22.15], [3.122, 10.031, 23.247], [8.378, 3.489, 23.627], [6.494, 7.819, 17.793], [8.68, 6.228, 16.134], [3.122, 4.784, 23.252], [6.626, 1.006, 21.858], [4.917, 2.248, 20.025], [4.875, 5.932, 23.678], [8.376, 8.738, 23.618], [4.924, 6.038, 18.201], [3.122, 8.783, 21.66], [2.307, 2.897, 14.338], [4.638, 8.633, 16.163], [5.049, 0.405, 16.325], [3.958, 1.237, 14.035], [3.696, 6.918, 14.601], [3.108, 4.777, 15.345], [1.184, 0.916, 17.237], [0.093, 3.964, 12.374], [4.296, 9.391, 14.044], [8.336, 3.334, 12.951], [5.631, 5.616, 16.294], [9.696, 1.415, 12.206], [9.615, 5.118, 18.346], [1.365, 6.242, 17.852], [1.435, 4.755, 19.526], [6.807, 1.561, 15.374], [9.24, 8.731, 15.717]]}, "structure_after_r2SCAN": {"cell_angstrom": [10.5, 10.5, 29.0], "elements": "O Si Si Si O O O Si O O O O O O O Si O O Si Si O O Si O O Si O O Si O Si O Si O Si O O O Si O O O O O Si Si O O O Si O O O O Si O O Si O O O O O Si O Si O Si Si Si O O O O O Hf O Hf O O Hf Hf Hf Hf Hf O O O Hf O O O O Hf O Hf O O O O O O O O O O O O O Hf O Hf Hf O Hf Hf O O O O Hf Hf O O O Hf O O Hf O Hf Hf Hf O O O Hf O O O O Hf O O Ca O Sr O Ca Sr O O Ca O O O Ca O Ca Ca", "tags": "1110101001101010110001001000111010000111111011110110101010000101001110101111211111112121212222212212122212221221222111112111222111222211221221211111111111111111", "positions_angstrom": [[9.679, 9.03, 13.319], [7.421, 9.813, 10.3], [2.201, 7.193, 11.809], [6.634, 8.382, 7.58], [6.479, 1.498, 13.031], [3.826, 2.789, 8.895], [7.558, 8.877, 11.63], [9.465, 2.589, 8.347], [0.504, 2.255, 7.884], [6.677, 4.806, 13.777], [1.646, 7.478, 10.297], [0.215, 10.23, 7.841], [6.452, 0.58, 10.55], [9.564, 5.928, 6.16], [9.906, 2.436, 14.782], [0.152, 10.073, 6.206], [9.325, 2.361, 9.92], [6.725, 3.196, 11.061], [8.408, 1.641, 5.911], [4.251, 2.934, 7.355], [5.741, 6.997, 7.582], [3.78, 7.426, 11.956], [5.97, 5.375, 7.502], [7.142, 5.053, 6.439], [8.341, 6.854, 13.178], [5.689, 0.572, 6.173], [8.088, 7.968, 7.036], [10.138, 7.206, 8.47], [9.868, 0.984, 10.619], [1.846, 5.649, 12.172], [6.11, 4.622, 10.51], [8.391, 1.663, 7.545], [3.655, 3.177, 10.454], [6.766, 9.087, 9.022], [2.854, 0.858, 6.218], [1.548, 0.157, 5.546], [4.211, 0.313, 5.503], [0.925, 0.78, 10.068], [0.177, 6.866, 9.93], [6.747, 5.806, 11.393], [4.501, 4.541, 10.718], [0.73, 9.019, 15.406], [2.106, 3.389, 10.826], [4.683, 4.481, 7.056], [8.854, 8.111, 12.256], [4.252, 7.606, 13.525], [5.884, 7.345, 13.48], [8.948, 10.285, 10.028], [3.076, 2.492, 6.293], [6.22, 4.095, 15.262], [0.275, 5.252, 10.131], [6.43, 4.784, 8.938], [9.679, 7.499, 11.029], [9.149, 4.119, 7.951], [6.855, 6.201, 12.98], [2.651, 0.53, 7.829], [1.486, 8.124, 12.902], [9.586, 7.378, 6.937], [9.504, 0.503, 5.512], [8.792, 3.213, 5.512], [6.974, 1.133, 5.322], [4.379, 2.006, 11.368], [6.045, 9.573, 6.667], [6.012, 1.769, 11.535], [5.433, 1.809, 7.209], [8.686, 4.574, 6.457], [1.426, 0.198, 13.531], [0.79, 9.245, 13.826], [1.026, 4.51, 11.373], [1.196, 0.878, 8.462], [5.101, 2.971, 15.032], [10.424, 8.464, 6.04], [8.351, 2.076, 19.946], [3.221, 1.506, 17.937], [1.323, 1.699, 19.969], [9.621, 3.838, 16.311], [10.102, 0.415, 21.845], [3.057, 2.995, 19.351], [4.553, 9.291, 19.006], [6.9, 4.765, 18.709], [4.975, 0.564, 18.139], [10.326, 2.991, 19.549], [10.338, 8.354, 19.495], [6.426, 8.298, 19.531], [6.602, 4.194, 23.233], [9.924, 7.415, 17.808], [4.853, 8.146, 23.598], [3.351, 4.3, 17.693], [4.853, 6.778, 22.127], [8.354, -0.19, 16.365], [3.098, 2.944, 21.647], [6.602, 5.662, 21.839], [10.105, 2.943, 21.65], [10.101, 4.192, 23.236], [3.1, 0.414, 21.842], [8.357, 0.69, 18.104], [4.849, 2.897, 23.598], [1.354, 8.143, 23.599], [9.893, 2.143, 17.659], [10.101, 5.662, 21.843], [6.563, 1.928, 17.84], [1.354, 2.896, 23.61], [1.351, 0.085, 23.66], [8.352, 0.089, 23.659], [4.74, 4.157, 19.75], [8.348, 5.341, 23.657], [6.609, 2.941, 21.65], [4.853, 0.087, 23.652], [0.872, 4.536, 16.048], [4.852, 1.528, 22.126], [6.609, 8.191, 21.644], [0.714, 2.108, 13.422], [1.351, 6.777, 22.124], [1.351, 5.339, 23.657], [8.352, 6.78, 22.125], [8.286, 6.102, 18.034], [7.635, 3.303, 15.505], [3.431, 6.966, 17.822], [9.726, -0.367, 18.989], [1.34, 6.95, 20.02], [10.102, 9.44, 23.23], [3.061, 8.028, 19.493], [1.626, 9.169, 18.821], [4.904, 6.906, 20.001], [3.104, 5.663, 21.843], [6.604, 9.443, 23.229], [10.104, 8.192, 21.643], [6.89, -0.389, 18.978], [6.48, 3.029, 19.583], [8.313, 7.289, 19.901], [1.351, 1.53, 22.134], [8.354, 1.532, 22.132], [3.101, 9.439, 23.229], [8.357, 2.897, 23.608], [6.515, 7.31, 17.79], [8.668, 5.722, 16.148], [3.101, 4.192, 23.234], [6.605, 0.414, 21.839], [4.909, 1.676, 19.994], [4.854, 5.339, 23.66], [8.355, 8.146, 23.6], [4.898, 5.487, 18.205], [3.101, 8.191, 21.642], [2.411, 2.782, 13.933], [4.648, 8.167, 16.191], [5.102, -0.057, 16.286], [3.936, 0.955, 14.013], [3.67, 6.561, 14.587], [3.105, 4.436, 15.277], [1.138, 0.352, 17.26], [-0.008, 3.762, 12.333], [4.113, 9.08, 14.107], [8.312, 3.083, 13.055], [5.64, 5.197, 16.289], [9.714, 1.211, 12.173], [9.589, 4.581, 18.379], [1.357, 5.698, 17.893], [1.427, 4.166, 19.508], [6.805, 1.133, 15.345], [9.192, 8.194, 15.723]]}, "run_times": ["melt and quench of 2 cells with the learned potential PET-MAD, 64 runs (160 atoms): 1,913 to 5,039 s each on 4 vCPUs (AMD EPYC, Intel Xeon).", "r²SCAN relaxation, 128 runs (160 atoms): 140 to 830 s each on 16 vCPUs (AMD EPYC, Intel Xeon).", "HSE06 single point, 4 runs (160 atoms): 437 to 638 s each on 16 vCPUs (AMD EPYC)."]}